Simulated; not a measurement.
{"formula": "Ba2ZnZrSe5", "space_group": "Cmc2_1", "property": "band gap under pressure", "method": {"name": "r²SCAN+rVV10, from cells of slightly less and more volume with the shape and atoms relaxed, at 0 K", "program": "dft", "known_error": "In our tests of r²SCAN on nine mostly stiff crystals without moments, the gap's dE/d ln V was on average 1.0 eV from the measured one and its dE/dP 7 meV per GPa, though a soft crystal's error per GPa can be many times that."}, "caution": "The crystal's structure or ground state is in some doubt; see the notes after the results.", "values": {"gap_slope_with_pressure_meV_per_GPa": -46.3, "gap_slope_with_log_volume_eV": 2.03, "least_direct_gap_slope_with_log_volume_eV": 1.68, "hydrostatic_bulk_modulus_GPa": 43.7}, "structure": {"cell": {"a": 4.127, "b": 18.56, "c": 13.041}, "sites": [["Ba", "4a", 0, 0.1136, 0], ["Ba", "4a", 0, 0.1264, 0.3765], ["Zn", "4a", 0, 0.4417, 0.2457], ["Zr", "4a", 0, 0.2073, 0.6737], ["Se", "4a", 0, 0.0594, 0.6427], ["Se", "4a", 0, 0.2891, 0.0371], ["Se", "4a", 0, 0.3056, 0.3153], ["Se", "4a", 0, 0.3476, 0.6851], ["Se", "4a", 0, 0.4995, 0.408]], "relaxed_in": "r²SCAN+rVV10", "starting_structure": "a calculated one from the Alexandria database"}, "ground_state": {"method": "r²SCAN+rVV10", "program": "dft", "energy_above_hull_meV_per_atom": 24, "band_gap_eV": 0.88, "magnetic_order": "none"}, "notes_on_the_results": {"notes": ["With 2% less and more volume (steps of 0.02 in ln V), and the shape and atoms relaxed, the pressure changes by +0.92 and −0.83 GPa, which is a bulk modulus of 43.7 GPa. Each 1% of volume changes a by 0.21%, b by 0.48% and c by 0.32%.", "The r²SCAN+rVV10 gap changes by −42 meV when squeezed and by +39 meV when stretched, so dE/d ln V is 2.03 eV and dE/dP is −46.3 meV per GPa.", "The least direct gap changes by −34 meV when squeezed and by +33 meV when stretched, so its dE/d ln V is 1.68 eV and its dE/dP is −38.4 meV per GPa.", "The remaining notes are on the crystal's structure and ground state.", "At its size, the gap in r²SCAN+rVV10 is typically 20 to 40% too narrow, by our tests, and can be under half the real one."]}, "run_times": {"this_property": ["r²SCAN+rVV10 relaxation in a fixed cell, 6 runs (18 atoms, 80 k-points): from 33 s (4 steps) to 87 s (5 steps) on 16 vCPUs (Intel Xeon), summing to 5.5 min.", "r²SCAN+rVV10 single point with band energies, 3 runs (18 atoms, 80 k-points, bands at 54 k-points): 22 to 31 s each on 16 vCPUs, summing to 79 s.", "Together these used 1.8 vCPU-hours."]}}